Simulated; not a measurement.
{"formula": "Cd2Sn2As3P", "space_group": "C2", "property": "relaxed structure and formation energy", "method": {"name": "r²SCAN+rVV10", "program": "dft", "known_error": "On compounds with a large volume per atom in our tests, it missed measured formation enthalpies by 0.06 eV per atom and volumes by 1.7% on average. Its competing phases and elements may have used one too. Put on one zero, their energies agreed within 0.13 meV per atom in nine of ten, but about one magnetic run in fifty ended in another state."}, "notes": ["A learned potential took the relaxation's first steps, and DFT finished it. No distortion of lower symmetry was looked for, except any that an order of spins or orbitals brings, so the crystal may be unstable against one.", "The values with spin–orbit coupling rest on a further run, with no atom moved. All the others leave it out.", "The hull is built from a list of measured and predicted phases of these elements, in the same method. Most of those were relaxed by a learned potential and then loosely by DFT, which in a few left the potential's cell as it was.", "A label such as As1 counts that element's sites, in the structure's order.", "Our list of phases has no other structure of this formula, so none was compared."], "caution": "Some of these results are doubtful; see the notes after them.", "structure": {"cell": {"a": 13.291, "b": 6.078, "c": 6.041, "beta": 116.77}, "sites": [["Cd", "4c", 0.1203, 0, 0.8598], ["Sn", "4c", 0.1243, 0.4888, 0.3771], ["As", "2a", 0, 0.7384, 0], ["As", "4c", 0.2503, 0.7401, 0.7495], ["P", "2b", 0, 0.2547, 0.5]], "relaxed_in": "r²SCAN+rVV10", "before_relaxation": {"source": "a calculated one from the Open Quantum Materials Database", "space_group": "C2", "cell": {"a": 13.461, "b": 6.15, "c": 6.135, "beta": 116.77}, "sites": [["Cd", "4c", 0.1212, 0, 0.8631], ["Sn", "4c", 0.1238, 0.4871, 0.3787], ["As", "2a", 0, 0.7369, 0], ["As", "4c", 0.2499, 0.7408, 0.7491], ["P", "2b", 0, 0.2504, 0.5]]}}, "values": {"formation_energy_eV_per_atom": -0.175, "energy_above_hull_meV_per_atom": 2, "cohesive_energy_eV_per_atom": 2.96, "band_gap_eV": 0.18, "gap_is_direct": true, "least_direct_gap_eV": 0.18, "density_g_per_cm3": 5.47, "volume_Å3_per_atom": 27.23, "magnetic_order": "none", "formation_energy_with_spin_orbit_eV_per_atom": -0.173, "band_gap_with_spin_orbit_eV": 0.13, "least_direct_gap_with_spin_orbit_eV": 0.13, "dimensions_of_bonding": 3, "is_polar": true, "nearest_neighbours_Å": {"Sn–P": 2.53, "Cd–P": 2.56, "Sn–As": 2.61}, "neighbours": {"Cd": "1 P at 2.56 Å and 3 As (1 at 2.64 and 2 at 2.65 Å) [CdPAs₃ tetrahedron, angles 106 to 113°]", "Sn": "1 P at 2.53 Å and 3 As at 2.61 Å [SnPAs₃ tetrahedron]", "As1": "2 Sn at 2.61 Å and 2 Cd at 2.65 Å", "As2": "2 Sn at 2.61 Å and 2 Cd at 2.64 and 2.65 Å", "P": "2 Sn at 2.53 Å and 2 Cd at 2.56 Å"}, "lowest_mixture_of_other_formulas": [{"formula": "CdSnAs2", "space_group": "I-42d", "share_of_atoms": 0.75, "formation_energy_eV_per_atom": -0.181, "structure_is_from": "the Materials Project"}, {"formula": "CdSnP2", "space_group": "I-42d", "share_of_atoms": 0.25, "formation_energy_eV_per_atom": -0.164, "structure_is_from": "the Materials Project"}], "energy_above_that_mixture_meV_per_atom": 2}, "notes_on_the_results": {"notes": ["With a gap as narrow as this crystal's, r²SCAN+rVV10 can put the wrong valley lowest, as it does in Ge.", "Through its 3 As and 1 P, Cd shares corners with 4 Cd (Cd–P/As–Cd 106 to 110°) and 8 Sn. Through its 3 As and 1 P, Sn shares corners with 8 Cd and 4 Sn (Sn–P/As–Sn 109 to 112°).", "The formation energy is relative to hcp Cd, grey Sn, grey As and black P (measured enthalpies usually start from red P or else from white P, which lies higher).", "The relaxed crystal is itself among the listed phases, one from OQMD.", "No moments survive from a start with parallel spins.", "The band gap is direct, at Γ.", "Spin–orbit coupling changes the gap by at most a third, and on average narrows the direct gaps by under a third of the least one, so the bands are taken not to be inverted by it.", "In r²SCAN+rVV10, a gap as narrow as this crystal's is often half the real one, or less."]}, "run_times": {"relaxation_and_ground_state": ["The learned potential PET-MAD, first guess at the structure, which DFT may not use (8 atoms): 15 s on 4 vCPUs (AMD EPYC).", "r²SCAN+rVV10 single point, 6 runs (8 atoms): from 7 s (60 k-points, light settings) to 22 s (50 k-points, spin-polarised) on 4 vCPUs, summing to 83 s.", "r²SCAN+rVV10 relaxation (8 atoms, 96 k-points, 5 steps): 30 s on 4 vCPUs (Intel Xeon 6975P-C).", "r²SCAN+rVV10 single point with band energies, 3 runs (8 atoms, 120 k-points): from 12 s (bands at 5 k-points) to 46 s (bands at 157 k-points) on 4 vCPUs, summing to 88 s.", "r²SCAN+rVV10+SOC single point with band energies, 2 runs (8 atoms, 60 k-points): 28 s (bands at 9 k-points) and 66 s (with a search for the band edges over many further k-points) on 4 vCPUs.", "Together these used 21 vCPU-minutes."]}}